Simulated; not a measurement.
{"formula": "Rb3NpSe4", "space_group": "P2/c", "property": "magnetic ordering temperature, exchange couplings and magnons", "method": {"name": "r²SCAN+rVV10 fit to collinear orders' energies, with a classical Monte Carlo", "program": "The DFT code and UppASD 6.0.2", "known_error": "Our tests had too few crystals with such spins to give its error."}, "notes": ["The couplings are from the energies of collinear orders, with the relaxed crystal held. 14 runs were made, in cells of up to 32 atoms. The k-meshes have 20 to 45 points.", "The Curie–Weiss temperature is much rougher than an ordering temperature, and can have the wrong sign where couplings compete.", "With the same couplings, quantum spins S would have mean-field and Curie–Weiss temperatures (S + 1)/S times as large as these classical ones.", "The remaining notes are on the crystal's structure and ground state.", "A partly filled 5f shell has several states in r²SCAN, and a calculation can end in one that is up to 0.1 eV per atom above the lowest, with another gap and another ranking of the magnetic orders.", "The ground state's moments on neptunium are the spins alone, without the orbital moments that spin–orbit coupling brings. The real moments on neptunium, and their order, may be quite different, or they may vanish.", "r²SCAN puts the filled 5f levels of neptunium too high and the empty ones too low, so the real gap may be much wider than r²SCAN's.", "r²SCAN+rVV10 can choose the wrong magnetic order, or give one to a crystal that really has none."], "caution": "Some of these results are doubtful; see the notes after them.", "values": {"neel_temperature_K": null}, "structure": {"cell": {"a": 8.353, "b": 9.355, "c": 7.5, "beta": 109.37}, "sites": [["Rb", "2e", 0, 0.1079, 0.25], ["Rb", "2e", 0, 0.6098, 0.25], ["Rb", "2f", 0.5, 0.3895, 0.25], ["Np", "2f", 0.5, 0.8843, 0.25], ["Se", "4g", 0.283, 0.3168, 0.5479], ["Se", "4g", 0.3144, 0.1007, 1.0012]], "relaxed_in": "r²SCAN+rVV10", "starting_structure": "a calculated one from the Alexandria database"}, "ground_state": {"method": "r²SCAN+rVV10", "program": "dft", "energy_above_hull_meV_per_atom": 57, "magnetic_order": "antiferromagnetic"}, "notes_on_the_results": {"notes": ["Because of the f moments of Np, none of the figures below is given as a value.", "They are fitted to E = −Σ J e·e over pairs of unit vectors, so a positive J favours parallel spins. There are 5 couplings, out to 8.4 Å, which take in those of longer bonds. Of the couplings, 1 is too small to tell from none, and taken as none. The fit misses the energies by 0.31 meV per spin, where those energies span 130 meV per spin. The spins are Np 2.0 μB, as their shares of the net moment when all are parallel. Spin–orbit coupling is left out, and the functional describes the f moments of Np badly, so what follows may be far from the truth.", "The chief couplings in meV, each with the first atom's number of such neighbours and how their spins lie: Np–Np +64.1 (2 at 4.33 Å, parallel), +20.3 (2 at 7.50 Å, parallel), −0.26 (2 at 8.23 Å, opposed), −0.34 (2 at 8.35 Å, opposed).", "All of one atom's couplings add up to: Np +170 meV. In such a sum each counts as positive where it favours this order. In the model, parallel spins lie 1.2 meV per spin above this order, with the structure held.", "In the model this order is stable against every small turn, so no spiral, canting or other order lies lower.", "In a classical Monte Carlo (UppASD) it orders at 74 K, against 658 K in mean field. Its couplings of over a twentieth of the strongest join the spins only into chains. The Monte Carlo's figure then rests on what little holds the order together, and on the shape of the sample that was simulated, so it isn't given as a value. Whether and where the real crystal orders would also depend on quantum fluctuations and on the anisotropy, which is left out. The Curie–Weiss temperature is +649 K for these classical spins.", "Magnons, by UppASD's linear spin-wave theory without anisotropy: their band is 261 meV wide, and a softer mode lies below the long waves, so no speed is given for them."]}, "run_times": {"this_property": ["r²SCAN+rVV10 single point, 14 runs (spin-polarised): from 74 s (16 atoms, 45 k-points) to 11 min (32 atoms, 24 k-points) on 16 vCPUs (Intel Xeon), summing to 65 min.", "UppASD, classical Heisenberg Monte Carlo temperature scan with the model's ground state and spin waves (4 spins and 16 couplings per cell, supercells of some thousands of spins): 15 s on 16 vCPUs (Intel Xeon).", "Together these used 17 vCPU-hours."]}}